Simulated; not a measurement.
{"formula": "Ca3Ag2Zn", "space_group": "P4/mmm", "property": "surface energy and work function", "of": {"face": "(0 0 1)", "terminations": ["Ag, with Ca at 1.86 Å and Zn at 3.67 Å beneath it as cut", "Ca, with Ag at 1.86 Å, Ca at 3.72 Å and Zn at 5.52 Å beneath it as cut"]}, "method": {"name": "r²SCAN on a slab", "program": "dft", "known_error": "In our r²SCAN tests, work functions were 0.2 eV too low on average and up to 0.7 (37 faces of 16 crystals), and five elements' mean surface energies within 21% of measurement; compounds' are untested."}, "notes": ["The surface stress is rough: in our test on one face of a metal, it went from 0.8 to 1.9 N/m with the mesh and the thickness.", "The cut breaks 29.7 Ca–Ag (3.19 Å), 7.4 Ag–Ag (3.71 Å) and 7.4 Ca–Ca (3.72 Å) bonds per nm², for the two new faces together.", "The slab's two sides differ, so its energy and stress are their means, and any pair of numbers is in the order of the terminations.", "The slab is bare and stoichiometric. A learned potential (PET-OMat) chose its cut and starting positions, from which r²SCAN relaxed it, with its middle held. A reconstruction may have been missed, and no other thickness was tried."], "structure": {"cell": {"a": 3.669, "c": 11.05}, "sites": [["Ca", "1a", 0, 0, 0], ["Ca", "2g", 0, 0, 0.3366], ["Ag", "2h", 0.5, 0.5, 0.1681], ["Zn", "1d", 0.5, 0.5, 0.5]], "relaxed_in": "r²SCAN", "starting_structure": "a calculated one from the Alexandria database", "slab": {"atoms": 6, "thickness_A": 11.0, "surface_cell": {"a": 3.67, "b": 3.67, "gamma": 90.0}}}, "values": {"mean_surface_energy_J_per_m2": 0.84, "work_function_eV": [3.82, 3.12], "mean_tensile_surface_stress_averaged_over_directions_N_per_m": 0.0, "outer_atoms_move_out_from_slab_middle_A": [{"Ag": -0.23}, {"Ca": -0.08}]}, "ground_state": {"method": "r²SCAN", "program": "dft", "energy_above_hull_meV_per_atom": 37, "magnetic_order": "none"}, "notes_on_the_results": {"notes": ["Another cut of this face gives 0.8 J/m², as the mean of its two sides."]}, "run_times": {"this_property": ["The learned potential PET-OMat, first guess at the structure, which DFT may not use (6 atoms): 11 s on 4 vCPUs (AMD EPYC).", "The learned potential PET-OMat, screening and relaxations of candidate slabs, 3 runs (at most 112 atoms): from 18 s (1 face) to 3.7 min (14 faces) on 16 vCPUs, summing to 5.0 min.", "r²SCAN relaxation in a fixed cell, 3 runs (cell with vacuum): from 29 s (30 atoms, 30 k-points, 4 steps) to 2.4 min (48 atoms, 20 k-points, 5 steps) on 16 vCPUs, summing to 4.3 min.", "r²SCAN relaxation in a fixed cell, 2 runs (6 atoms, 100 k-points, cell with vacuum, 3 steps): 29 to 30 s each on 4 vCPUs (AMD EPYC).", "r²SCAN single point, 4 runs: from 15 s (12 atoms, 810 k-points) to 1.9 min (30 atoms, 60 k-points, cell with vacuum) on 16 vCPUs, summing to 4.2 min.", "r²SCAN single point, 5 runs (6 atoms): from 27 s (225 k-points, cell with vacuum) to 1.7 min (1,500 k-points) on 4 vCPUs, summing to 4.2 min.", "Together these used 4.0 vCPU-hours.", "These runs were for 5 cuts of its faces together."]}}